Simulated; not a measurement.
{"formula": "C26H24CoN2O12", "space_group": "P-1", "property": "magnetic ground state among collinear orders", "method": {"name": "r²SCAN+rVV10", "program": "dft", "known_error": "On insulators without a U in our tests, it told rightly whether a magnet has a net moment or is an antiferromagnet in 124 of 135, missed measured ordered moments by 0.4 μB on average, and gave an order to 9 of 22 that really have none. Its competing phases and elements may have used any of our builds. Put on one zero, their energies agreed within 0.13 meV per atom in nine of ten, but about one magnetic run in fifty ended in another state."}, "notes": ["The moments are spins alone, and a site's is that within a sphere whose radius is about 0.4 of its atom's shortest bond.", "Without a U, the gap in r²SCAN+rVV10 of a compound with moments on an open d shell can be several times too narrow."], "caution": "Some of these results are doubtful; see the notes after them.", "values": {"magnetic_order": "ferromagnetic", "kind_of_order_is_decided_in_this_method": false, "net_moment_μB_per_formula_unit": 3.0, "magnetisation_T": 0.056, "site_moments_μB": {"Co": 2.59}}, "structure": {"cell": {"a": 6.699, "b": 8.358, "c": 11.18, "alpha": 86.4, "beta": 90.3, "gamma": 83.95}, "sites": [["N", "2i", 0.0943, 0.8009, 0.8995], ["H", "2i", 0.077, 0.5419, 0.1763], ["H", "2i", 0.1341, 0.3267, 0.036], ["H", "2i", 0.1993, 0.7792, 0.2162], ["H", "2i", 0.2025, 0.0362, 0.6198], ["H", "2i", 0.2457, 0.6114, 0.5004], ["H", "2i", 0.3045, 0.8594, 0.3592], ["H", "2i", 0.2917, 0.4088, 0.3502], ["H", "2i", 0.3329, 0.9071, 0.8242], ["H", "2i", 0.3071, 0.0493, 0.1381], ["H", "2i", 0.3462, 0.094, 0], ["H", "2i", 0.4052, 0.706, 0.6747], ["H", "2i", 0.4349, 0.7471, 0.2101], ["Co", "1a", 0, 0, 0], ["C", "2i", 0.0137, 0.3251, 0.1004], ["C", "2i", 0.0202, 0.5539, 0.8212], ["C", "2i", 0.1712, 0.5619, 0.736], ["C", "2i", 0.1892, 0.2133, 0.8087], ["C", "2i", 0.1935, 0.2756, 0.68], ["C", "2i", 0.2056, 0.4394, 0.6474], ["C", "2i", 0.2121, 0.1623, 0.5941], ["C", "2i", 0.2413, 0.485, 0.5277], ["C", "2i", 0.2431, 0.8069, 0.8203], ["C", "2i", 0.2507, 0.2089, 0.4752], ["C", "2i", 0.2649, 0.3713, 0.4426], ["C", "2i", 0.2846, 0.0871, 0.3844], ["C", "2i", 0.2841, 0.693, 0.7368], ["O", "2i", 0.037, 0.1457, 0.8438], ["O", "2i", 0.278, 0.9374, 0.4266], ["O", "2i", 0.2929, 0.0143, 0.0567], ["O", "2i", 0.3196, 0.737, 0.2632], ["O", "2i", 0.3197, 0.1259, 0.2793], ["O", "2i", 0.3419, 0.2251, 0.8715]], "relaxed_in": "r²SCAN+rVV10", "starting_structure": "a measured one from the Crystallography Open Database"}, "ground_state": {"method": "r²SCAN+rVV10", "program": "dft", "energy_above_hull_meV_per_atom": 161}, "notes_on_the_results": {"notes": ["The lowest orders that were compared lie within 1 meV per magnetic atom of each other, so in this method the crystal would order only below about 10 K, if at all, unless other pairs of spins couple more strongly.", "Its volume ends 5% smaller than in the measured structure from which it began. The calculation leaves out thermal and zero-point expansion.", "The magnetic order is undecided, since the lowest states are too close to rank with confidence. One of them has opposed spins and no net moment, and the values are for another.", "This is the lowest state found from nine collinear starts. With the full k-points, and relaxed only where that promised a gain, the best other state, in which the share of Co–Co pairs that are opposed is none at 6.70 Å, none at 8.36 Å and all at 11.18 Å, lies within 0.1 meV per Co of it.", "Other spin states of Co were relaxed from the one that is given, of a net 3 μB per Co, with any net moment held. They kept its symmetry, so another distortion could lower them. The state of 1 μB lies 113 meV per Co higher."]}}